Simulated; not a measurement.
{"formula": "CrPd5", "space_group": "P-62m", "property": "relaxed structure and formation energy", "method": {"name": "r²SCAN", "program": "dft", "known_error": "On magnetic metals in our tests, it missed measured formation enthalpies by 0.08 eV per atom and volumes by 2% on average. Its competing phases and elements may have used any of our builds. Put on one zero, their energies agreed within 0.13 meV per atom in nine of ten, but about one magnetic run in fifty ended in another state."}, "notes": ["A learned potential took the relaxation's first steps, and DFT finished it. No distortion of lower symmetry was looked for, except any that an order of spins or orbitals brings, so the crystal may be unstable against one.", "The hull is built from a list of measured and predicted phases of these elements, in the same method. Most of those were relaxed by a learned potential and then loosely by DFT, which in a few left the potential's cell as it was.", "In our tests the cohesive energies of 22 transition metals missed by 0.4 eV per atom on average, and a compound carries its elements' errors in proportion.", "The states at the Fermi level are averaged over about 0.1 eV.", "A label such as Pd1 counts that element's sites, in the structure's order.", "Our list of phases has no other structure of this formula, so none was compared.", "r²SCAN puts the magnetic metals Cr, Fe and Co too low in energy beside many of their compounds, so one that has been made can seem unstable, most of all where that element is among its competing phases. In our tests, the formation energies of CoSb, Co₂P, Zr₂Co, HfCo₂, FeGe, FeSi and Cr₃Si lay about 0.1 to 0.2 eV per atom above measured ones, but those of Pt's alloys with Cr or Fe (CrPt₃, FePt, FePt₃ and Fe₃Pt) lay about as far below.", "r²SCAN can give a metal moments that are too large, or that the real one lacks, and can choose the wrong order."], "values": {"formation_energy_eV_per_atom": -0.074, "energy_above_hull_meV_per_atom": 37, "cohesive_energy_eV_per_atom": 4.07, "band_gap_eV": 0.0, "states_at_fermi_level_per_eV_per_atom": 1.35, "unenhanced_sommerfeld_coefficient_mJ_per_K2_per_mol_of_atoms": 3.18, "density_g_per_cm3": 10.88, "volume_Å3_per_atom": 14.86, "magnetic_order": "antiferromagnetic", "kind_of_order_is_decided_in_this_method": true, "net_moment_μB_per_formula_unit": 0.0, "dimensions_of_bonding": 3, "is_polar": false, "nearest_neighbours_Å": {"Pd–Pd": 2.74, "Cr–Pd": 2.75}, "neighbours": {"Cr": "12 Pd (6 at 2.75 and 6 at 2.77 Å) [anticuboctahedron]", "Pd1": "9 Pd (3 at 2.75 and 6 at 2.77 Å) and 3 Cr at 2.75 Å [anticuboctahedron]", "Pd2": "10 Pd (2 at 2.74, 4 at 2.75 and 4 at 2.77 Å) and 2 Cr at 2.77 Å [anticuboctahedron]"}, "lowest_mixture_of_other_formulas": [{"formula": "CrPd8", "space_group": "I4/mmm", "share_of_atoms": 0.6, "formation_energy_eV_per_atom": -0.078, "structure_is_from": "OQMD"}, {"formula": "CrPd3", "space_group": "Pm-3m", "share_of_atoms": 0.4, "formation_energy_eV_per_atom": -0.161, "structure_is_from": "the Materials Project"}], "energy_above_that_mixture_meV_per_atom": 37}, "structure": {"cell": {"a": 4.755, "c": 4.553}, "sites": [["Cr", "1a", 0, 0, 0], ["Pd", "2c", "1/3", "2/3", 0], ["Pd", "3g", 0.3332, 0, 0.5]], "relaxed_in": "r²SCAN", "before_relaxation": {"source": "a calculated one from the Alexandria database", "space_group": "P-62m", "cell": {"a": 4.804, "c": 4.551}, "sites": [["Cr", "1a", 0, 0, 0], ["Pd", "2c", "1/3", "2/3", 0], ["Pd", "3g", 0.3308, 0, 0.5]]}}, "notes_on_the_results": {"notes": ["The formation energy is relative to antiferromagnetic bcc Cr and fcc Pd (ferromagnetic in r²SCAN, unlike the real metal; the moments lower that metal by about 10 meV per Pd atom).", "The relaxed crystal is itself among the listed phases, one from Alexandria."]}, "run_times": {"relaxation_and_ground_state": ["The learned potential PET-OMat, first guess at the structure, which DFT may not use (6 atoms): 11 s on 4 vCPUs (AMD EPYC).", "r²SCAN single point, 7 runs (spin-polarised): from 10 s (6 atoms, 5×5×5 k-mesh) to 32 s (6 atoms, 1,452 k-points) on 4 vCPUs (AMD EPYC), summing to 2.3 min.", "r²SCAN single point, 3 runs (12 atoms, spin-polarised): from 15 s (726 k-points) to 23 s (384 k-points, light settings) on 16 vCPUs (AMD EPYC), summing to 54 s.", "r²SCAN relaxation, 2 runs (spin-polarised): 12 s (6 atoms, 576 k-points, 6 steps) and 22 s (12 atoms, 726 k-points, 4 steps) on 16 vCPUs (AMD EPYC).", "r²SCAN single point with band energies (12 atoms, 726 k-points, bands at 128 k-points, spin-polarised): 35 s on 16 vCPUs (AMD EPYC).", "Together these used 43 vCPU-minutes."]}}